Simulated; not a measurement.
{"formula": "Ba2CuIn3", "space_group": "Cm", "property": "relaxed structure and formation energy", "method": {"name": "r²SCAN", "program": "dft", "known_error": "On alloys and other crystals with few anions or none in our tests, it missed measured formation enthalpies by 0.05 eV per atom and volumes by 1.5% on average. Its competing phases and elements may have used any of our builds. Put on one zero, their energies agreed within 0.13 meV per atom in nine of ten, but about one magnetic run in fifty ended in another state."}, "notes": ["The hull is built from a list of measured and predicted phases of these elements, in the same method. Most of those were relaxed by a learned potential and then loosely by DFT, which in a few left the potential's cell as it was.", "In our tests the cohesive energies of 22 transition metals missed by 0.4 eV per atom on average, and a compound carries its elements' errors in proportion.", "The states at the Fermi level are averaged over about 0.1 eV.", "A label such as Ba1 counts that element's sites, in the structure's order.", "The formation energy is relative to bcc Ba, fcc Cu and tetragonal In.", "Our list of phases has no other structure of this formula, so none was compared."], "caution": "Some of these results are doubtful; see the notes after them.", "values": {"formation_energy_eV_per_atom": -0.432, "energy_above_hull_meV_per_atom": 88, "cohesive_energy_eV_per_atom": 2.96, "band_gap_eV": 0.0, "states_at_fermi_level_per_eV_per_atom": 0.69, "unenhanced_sommerfeld_coefficient_mJ_per_K2_per_mol_of_atoms": 1.63, "density_g_per_cm3": 6.26, "volume_Å3_per_atom": 30.18, "magnetic_order": "ferromagnetic", "kind_of_order_is_decided_in_this_method": false, "net_moment_μB_per_formula_unit": 0.38, "dimensions_of_bonding": 3, "is_polar": true, "nearest_neighbours_Å": {"Cu–In": 2.79, "Ba–In": 3.44, "Ba–Cu": 3.47}, "neighbours": {"Ba1": "9 In at 3.44 to 3.84 Å, 3 Cu (1 at 3.70 and 2 at 3.91 Å) and 3 Ba (2 at 4.09 and 1 at 4.27 Å)", "Ba2": "3 Cu (2 at 3.47 and 1 at 3.55 Å), 9 In at 3.49 to 3.99 Å and 3 Ba (2 at 4.09 and 1 at 4.27 Å)", "Cu": "4 In (1 at 2.79, 1 at 2.85 and 2 at 2.86 Å) and 6 Ba at 3.47 to 3.91 Å", "In1": "1 Cu at 2.85 Å, 3 In (2 at 3.05 and 1 at 3.23 Å) and 6 Ba at 3.49 to 3.84 Å", "In2": "1 Cu at 2.79 Å, 3 In (2 at 3.05 and 1 at 3.11 Å) and 6 Ba at 3.44 to 3.99 Å", "In3": "2 Cu at 2.86 Å, 2 In at 3.11 and 3.23 Å and 6 Ba at 3.51 to 3.84 Å"}, "lowest_mixture_of_other_formulas": [{"formula": "BaIn2", "space_group": "Imma", "share_of_atoms": 0.5, "formation_energy_eV_per_atom": -0.655, "structure_is_from": "the Materials Project"}, {"formula": "BaIn", "space_group": "Cmcm", "share_of_atoms": 0.333, "formation_energy_eV_per_atom": -0.579, "structure_is_from": "the Materials Project"}, {"formula": "Cu", "share_of_atoms": 0.167}], "energy_above_that_mixture_meV_per_atom": 88}, "structure": {"cell": {"a": 11.785, "b": 5.061, "c": 8.437, "beta": 133.98}, "sites": [["Ba", "2a", 0, 0, 0], ["Ba", "2a", 0.1218, 0, 0.6097], ["Cu", "2a", 0.3991, 0, 0.5637], ["In", "2a", 0.3922, 0, 0.2198], ["In", "2a", 0.6951, 0, -0.0042], ["In", "2a", 0.7415, 0, 0.406]], "relaxed_in": "r²SCAN", "before_relaxation": {"source": "a guess, made by putting other elements into a known structure and scaling its cell", "space_group": "Cm", "cell": {"a": 11.894, "b": 5.071, "c": 8.337, "beta": 132.13}, "sites": [["Ba", "2a", 0, 0, 0], ["Ba", "2a", 0.0927, 0, 0.6003], ["Cu", "2a", 0.3816, 0, 0.5825], ["In", "2a", 0.3836, 0, 0.203], ["In", "2a", 0.7028, 0, 0.0181], ["In", "2a", 0.7201, 0, 0.407]]}}, "notes_on_the_results": {"notes": ["DFT reaches this structure both by itself and after a learned potential has taken the relaxation's first steps. No distortion of lower symmetry was looked for, except any that an order of spins or orbitals brings, so the crystal may be unstable against one.", "The magnetic order is undecided, since no order with opposed spins was tried. DFT often gives a metal weak moments that the real one lacks, so this one's may not be real."]}, "run_times": {"relaxation_and_ground_state": ["The learned potential PET-MAD, first guess at the structure, which DFT may not use (6 atoms): 12 s on 4 vCPUs (AMD EPYC).", "r²SCAN single point, 5 runs (6 atoms): from 12 s (180 k-points, light settings) to 33 s (180 k-points, spin-polarised, light settings) on 4 vCPUs (AMD EPYC), summing to 1.7 min.", "r²SCAN single point (6 atoms, 500 k-points, spin-polarised): 28 s on 16 vCPUs (AMD EPYC).", "r²SCAN relaxation, 2 runs (6 atoms, spin-polarised): 14 s (96 k-points, 5 steps) and 44 s (240 k-points, 6 steps) on 16 vCPUs (AMD EPYC).", "r²SCAN single point with band energies (6 atoms, 500 k-points, bands at 362 k-points, spin-polarised): 53 s on 16 vCPUs (AMD EPYC).", "Together these used 45 vCPU-minutes."]}}